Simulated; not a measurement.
{"formula": "KVO3", "space_group": "Pbcm", "property": "the electronic and static permittivities, Born charges and optical vibrations at Γ", "method": {"name": "the dielectric response, starting from the crystal as relaxed in HSE06+D3", "program": "our DFT code", "run_in": "HSE06+D3", "as_run": ["Our DFT code calculated the response to a field and the vibrations at Γ by perturbation theory in HSE06+D3, for the relaxed crystal. The force constants come from a coarser k-mesh than usual, and are corrected by the change that r²SCAN shows between the two."], "by_quantity": ["birefringence: HSE06+D3, of the electrons alone, at long wavelengths; in size", "refractive index: HSE06+D3, of the electrons alone, at long wavelengths"], "in_general": "Perturbation theory gives the electronic permittivity and, except in most magnets, the Born charges. Where it can't take the ground state's functional, another stands in. Harmonic vibrations give the ions' part. Against measurements, r²SCAN's electronic permittivity was typically 5% off (HSE06's 2%), at worst 31% high or 66% low, and the top frequency 3%. Across 120 crystals, r²SCAN's static permittivity was typically 4% off below 20, and 21% above. Our DFT code gives the electrons' response and force constants. A repeat uses VASP. Our own scripts take slopes where runs give only forces or Berry phases, impose symmetry and sum rules, find the modes, and apply Gonze and Lee's formulas."}, "notes": ["Our DFT code calculated the response to a field and the vibrations at Γ by perturbation theory in HSE06+D3, for the relaxed crystal. The force constants come from a coarser k-mesh than usual, and are corrected by the change that r²SCAN shows between the two."], "structure": {"cell": {"a": 5.129, "b": 10.538, "c": 5.607}, "sites": [["K", "4d", 0.0601, 0.1043, 0.25], ["V", "4d", 0.4748, 0.8402, 0.25], ["O", "4c", 0.4128, 0.25, 0], ["O", "4d", 0.1575, 0.851, 0.25], ["O", "4d", 0.3963, 0.4801, 0.25]], "relaxed_in": "HSE06+D3", "starting_structure": "a measured one from the Crystallography Open Database"}, "values": {"electronic_permittivity": 3.03, "static_permittivity": 11.2, "refractive_index": 1.741, "birefringence": 0.08, "lowest_optical_vibration_at_Γ_in_cm⁻¹": 46, "highest_vibration_at_Γ_without_the_longitudinal_shift_in_cm⁻¹": 1046, "highest_vibration_at_Γ_with_the_longitudinal_shift_in_cm⁻¹": 1062}, "notes_on_the_results": {"notes": ["Electronic permittivity ε∞, with the ions held: 2.85 along a, 3.12 along b and 3.13 along c, with a mean of 3.03. Well below the gap and above the vibrations, the mean gives a refractive index of 1.741, and the birefringence is 0.080.", "Born charges in e, as means over directions: K +1.26 (principal values +1.09, +1.25 and +1.43), V +3.95 (principal values +3.20, +4.06 and +4.59), O1 −2.26 (principal values −4.95, −0.94 and −0.89), O2 −1.41 (principal values −2.55, −0.91 and −0.79), O3 −1.53 (principal values −2.96, −0.90 and −0.74).", "Static permittivity, with the ions free and the cell held: 5.98 along a, 5.94 along b and 21.5 along c, with a mean of 11.2. Of the 8.12 that the ions add to the mean, 5.21 comes from the vibration at 46 cm⁻¹ (kinetic energy 54% K and 40% O) and 0.74 from that at 685 cm⁻¹ (81% O and 19% V). The polar vibrations' mean frequency, weighted by what each adds and taken over inverse squares, is 57 cm⁻¹.", "Optical vibrations at Γ, without the longitudinal shift, run from 46 to 1046 cm⁻¹, and number 57. The lowest one's kinetic energy is 54% K and 40% O, and the highest one's 76% O and 24% V. With the field that a long polar wave brings, the highest frequency in any direction is 1062 cm⁻¹, and that vibration's kinetic energy is 69% O and 30% V."]}, "run_times": {"this_calculation": ["Our DFT code, HSE06+D3 DFPT Γ-point phonons with their ground state (20 atoms, 18 k-points): 6.4 min on 16 vCPUs (Intel Xeon).", "Our DFT code, r²SCAN DFPT Γ-point phonons with their ground state, 2 runs (20 atoms): 20 s (36 k-points) and 26 s (18 k-points) on 16 vCPUs (AMD EPYC).", "Our DFT code, HSE06 single point (20 atoms, 8 k-points): 9 s on 16 vCPUs (AMD EPYC).", "Our DFT code, HSE06 DFPT permittivity and Born charges with their ground state (20 atoms, 8 k-points): 5.9 min on 16 vCPUs (AMD EPYC).", "Together these used 3.5 vCPU-hours."]}}